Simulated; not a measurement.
{"formula": "Mg3PN", "space_group": "R-3c", "property": "refractive index and optical absorption", "method": {"name": "r²SCAN by independent particles, moved to HSE06's gap, without excitons, local fields, phonons or spin–orbit coupling", "program": "dft", "known_error": "In our tests on 54 crystals with direct gaps over 1.2 eV, it missed the refractive index measured below the gap by 3% on average, while Abbe numbers were about a quarter too high, and absorption near the edge was often only half the measured."}, "notes": ["The onsets share the error of HSE06's gap. In our tests on 150 semiconductors to which it gave 1 to 4 eV, HSE06 missed the measured gap by 0.3 eV on average, and was up to about 1 eV too narrow in ionic ones.", "The remaining notes are on the crystal's structure and ground state.", "The gap in r²SCAN is typically 20 to 30% too narrow, by our tests."], "structure": {"cell": {"a": 5.902, "c": 14.311}, "sites": [["Mg", "18e", 0.4481, 0, 0.25], ["P", "6a", 0, 0, 0.25], ["N", "6b", 0, 0, 0]], "relaxed_in": "r²SCAN", "starting_structure": "a calculated one from the Alexandria database"}, "values": {"refractive_index_at_long_wavelengths": 2.73, "electronic_permittivity": 7.44, "refractive_index_at_589_nm": 2.98, "refractive_index_at_589_nm_by_polarisation": {"across c": 2.98, "along c": 3.0}, "birefringence_at_long_wavelengths": 0.017, "birefringence_at_589_nm": 0.02, "abbe_number": null, "onset_of_direct_absorption_at_1_per_μm_eV": 2.53, "onset_above_band_gap_eV": 0.13, "onset_of_direct_absorption_at_10_per_μm_eV": 3.22, "direct_absorption_at_589_nm_per_μm": 0, "efficiency_of_an_ideal_solar_cell_0.5_μm_thick_by_direct_absorption_percent": 12.0}, "ground_state": {"method": "r²SCAN", "program": "dft", "energy_above_hull_meV_per_atom": 0, "magnetic_order": "none"}, "notes_on_the_results": {"notes": ["Every transition is moved up by 0.30 eV, which makes the least direct gap 2.39 eV, as in HSE06. That is also its band gap.", "The transition across r²SCAN's least direct gap, at Γ, is allowed: its Kane energy 2|p|²/m is 1.83 eV, as a mean over polarisations (2.8 across c and 0.00 along c). That is summed over the 2 transitions within about 0.03 eV of the lowest.", "Some polarisation reaches 1 per μm at 2.48 eV, and at 2.60 eV all of them do, a spread of 0.12 eV. By axis, it is first reached at 2.48 eV across c and 2.60 eV along c.", "Up to 9 eV, the mean ε₂, smoothed, has peaks of 16 at 4.6 eV and 13 at 6.1 eV.", "The mean index rises by 0.2864 from 656 to 486 nm, for an Abbe number of 6.9, which doesn't count, since the crystal absorbs at or near those wavelengths.", "Sunlight (AM1.5G) offers 7.6 mA/cm² above the band gap of 2.39 eV, of which a film 500 nm thick on a mirror, with no reflection at its front, absorbs 6.2. With only the radiative loss of a perfect absorber with that gap, a film's efficiency would be 12.0%."]}, "run_times": {"this_property": ["HSE06 single point with band energies (10 atoms, 4×4×4 k-mesh, bands at 1 k-point): 15 s on 16 vCPUs (AMD EPYC).", "r²SCAN single point with independent-particle optics, 2 runs (10 atoms, 5×5×5 k-mesh): 7 s (1 k-point for the optics, 15 empty bands) and 91 s (32 empty bands) on 4 vCPUs (AMD EPYC).", "Together these used 11 vCPU-minutes."]}}